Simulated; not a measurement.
{"formula": "Pb6BiSb2I3", "space_group": "C2/m", "property": "plasma frequency and Fermi velocity", "method": {"name": "r²SCAN+rVV10", "program": "The DFT code and BoltzTraP2 26.3.1", "known_error": "In our tests on 28 metals, its plasma frequencies missed the measured ones by 13% in the median and were mostly too high, most of all in the magnets Fe and FeSn, at 1.7 and 2.6 times the measured."}, "caution": "Some of these results are doubtful; see the notes after them.", "values": {"plasma_frequency_eV": null, "rms_fermi_velocity_1e5_m_per_s": null, "resistivity_times_mean_free_path_1e-16_ohm_m2": null}, "structure": {"cell": {"a": 8.015, "b": 13.886, "c": 8.202, "beta": 109.02}, "sites": [["Pb", "4i", 0.2678, 0, 0.7869], ["Pb", "8j", 0.2407, 0.1694, 0.2135], ["Bi", "2a", 0, 0, 0], ["Sb", "4g", 0, 0.3332, 0], ["I", "2d", 0, 0.5, 0.5], ["I", "4h", 0, 0.1654, 0.5]], "relaxed_in": "r²SCAN+rVV10", "starting_structure": "a calculated one from the Alexandria database"}, "ground_state": {"method": "r²SCAN+rVV10", "program": "dft", "energy_above_hull_meV_per_atom": 5, "magnetic_order": "none"}, "notes_on_the_results": {"notes": ["BoltzTraP2 interpolated the bands from 1098 irreducible k-points. The sums over the Fermi surface are at 300 K, without spin–orbit coupling. The plasma frequency is Drude's, unscreened. All electrons are taken to have one mean free path λ, which isn't calculated. Correlations that make electrons heavier are left out. The figures below failed a check, so they are only a guide, and aren't given as values.", "The plasma frequency is 0.23 eV along b, 0.22 along a and 0.14 normal to the ab plane, with a root mean square of 0.20. The root-mean-square velocity is 3.56 × 10⁵ m/s. On their own k-mesh, these sums have 0.004 states per eV and atom at the Fermi level.", "The resistivity times λ is 4100 × 10⁻¹⁶ Ω m² along b, 4300 along a and 6800 normal to the ab plane, with a harmonic mean of 4800. A product of over 999 isn't given as a value, since it is only rough, and the k-mesh's noise can make it far too low.", "With under 0.02 states per eV and atom at the Fermi level the sums are unsure, since the k-meshes may miss or misjudge such small pockets of carriers. The valence and conduction bands overlap by next to nothing, if at all, so the number of carriers depends strongly on the temperature.", "A plasma frequency under 0.2 eV may be mostly the k-mesh's noise.", "The remaining notes are on the crystal's structure and ground state.", "The ground state's bands, in r²SCAN+rVV10, touch or overlap only slightly, and that functional can close a real gap.", "Spin–orbit coupling takes the ground state's density of states at the Fermi level from 0.01 to 0.05 per eV per atom."]}, "run_times": {"this_property": ["r²SCAN+rVV10 single point with band energies, 7 runs (12 atoms, 5×5×5 k-mesh): from 21 s (bands at 63 k-points) to 2.8 min (bands at 1,098 k-points) on 16 vCPUs (Intel Xeon), summing to 7.3 min.", "BoltzTraP2, band interpolation and Boltzmann transport, 4 runs (12 atoms, 2 bands): from 2 s (63 irreducible k-points) to 7 s (1,098 irreducible k-points) on 4 vCPUs (AMD EPYC), summing to 13 s.", "Together these used 2.0 vCPU-hours."]}}